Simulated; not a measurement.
{"formula": "MoB", "space_group": "I4_1/amd", "property": "vacancy", "of": {"defect": "B vacancy", "charge": 0}, "method": {"name": "r²SCAN supercell, relaxed in a fixed cell", "program": "dft", "known_error": "In 25 pure metals the vacancy's energy was 0.3 eV from the measured one on average and up to 1.1 eV off; no alloy or metallic compound was checked, and of magnetic compounds only two oxides, whose O vacancies were 0.3 and 0.9 eV too high."}, "notes": ["It is in a supercell of 72 atoms that repeats every 9.3 Å.", "In the compound the chemical potential of B is at most its element's, and wherever it is lower, the vacancy costs less by as much."], "values": {"formation_energy_with_its_atom_put_in_its_element_eV": 1.07, "the_same_with_no_atom_moved_eV": 1.14, "element_as": "α-rhombohedral B (space group R-3m)", "change_of_net_moment_muB": 0.0}, "structure": {"origin_choice": 2, "cell": {"a": 3.115, "c": 16.962}, "sites": [["Mo", "8e", 0, 0.25, 0.0718], ["B", "8e", 0, 0.25, 0.2196]], "relaxed_in": "r²SCAN", "starting_structure": "a measured one from the Crystallography Open Database"}, "ground_state": {"method": "r²SCAN", "program": "dft", "energy_above_hull_meV_per_atom": 0, "magnetic_order": "none"}, "notes_on_the_results": {"notes": ["Relaxing moves the nearest atoms: 2 B by 0.02 Å inwards on average.", "A learned potential (PET-OMat) gave DFT its first guess, and found no other low minimum by pushing the atoms around this vacancy."]}, "run_times": {"this_property": ["The learned potential PET-OMat, relaxations of a supercell with a vacancy (71 atoms, 1 defect position): 29 s on 16 vCPUs (AMD EPYC).", "r²SCAN relaxation in a fixed cell, 2 runs (3×3×3 k-mesh, 4 steps): 2.1 min (71 atoms) and 3.4 min (72 atoms) on 16 vCPUs (AMD EPYC).", "r²SCAN single point, 5 runs: from 12 s (8 atoms, 1,800 k-points) to 1.8 min (71 atoms, 3×3×3 k-mesh, spin-polarised) on 16 vCPUs (AMD EPYC), summing to 5.1 min.", "r²SCAN single point (8 atoms, 243 k-points): 2 s on 4 vCPUs (AMD EPYC).", "Together these used 3.0 vCPU-hours.", "Its runs, timed or not, include those on the perfect crystal, but not any shared ones behind its element's energy."]}}